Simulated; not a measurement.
{"material": "amorphous SiO₂/largely crystalline HfO₂ with an oxide layer of 50% Mg and 50% Zr", "family": "dipole layers between amorphous silica and largely crystalline hafnia", "design": {"dopant": "Zr", "codopant": "Mg", "share": 50}, "added_cations_1e14_per_cm2": {"Mg": 3.63, "Zr": 3.63}, "method": "Learned potentials made this structure. NEP89 quenched the two films, and PET-MAD relaxed them, and then, with every mass set to 25 u, melted the middle of the stack at 5000 K, held it at 3200 K for 4.5 ps, cooled it to 1400 K in 9 ps and then to 100 K, and relaxed it. r²SCAN at 500 eV (PAW, Γ point, dipole correction) then relaxed it for up to 12 steps, towards 0.12 eV/Å. Atoms tagged 0 stayed where the potentials put them, and those tagged 2 moved as one body. The undoped stacks' and crystalline oxides' values were calculated beforehand in the DFT code, with the same PAW files. A threshold shift is the vacuum step of a blank, which is the same stack with a layer of HfO₂, less this stack's.", "check_against_measurements": "This method missed its check: for six elements, differences between mean shifts were 0.32 V off, where 0.25 was allowed and predicting no change gives 0.44. That supports a large change's direction, and not its size. The other quantities are unchecked. No measured shift was compared for Zr.", "limits": "There is no silicon channel, gate metal or fixed charge, and the layer was put at the interface by hand. The potentials have no explicit long-range electrostatics. PET-MAD's energies favour large dipoles more than r²SCAN's do, so it probably exaggerates differences between layers. The slab's free faces can set its gap. The melt's height is fixed by an assumed volume for each oxide, which the added thickness mostly repeats.", "note": "This is one small glass. Its step scatters from glass to glass by 0.6 to 1.2 V, depending on the layer, so only the mean of many is a prediction. A state's shares are as the DFT code divides it among the atoms, and another division would give other shares.", "zero_of_the_shifts": "The blank only adds HfO₂ to HfO₂, which should shift nothing, yet its vacuum step lies 0.26 ± 0.05 V from that of the stack with no layer, for an unknown cause. So the zero of these shifts is unsure by about that much, and those from the blank were mostly more negative than the measured ones. This layer's mean shift is negative from the blank and positive from the stack with no layer, so the calculation doesn't show which way it moves a threshold.", "threshold_shift_of_all_cells_V": {"mean": -0.186, "standard_error": 0.068, "cells": 127, "mean_from_the_stack_with_no_layer": 0.075}, "r2SCAN": {"vacuum_step_hafnia_less_silica_eV": -1.72, "slab_gap_eV": 4.503, "highest_filled_state_shares": {"Si": 0.01, "O": 0.96, "Hf": 0.03, "Mg": 0.01, "Zr": 0.01}, "lowest_empty_state_shares": {"Si": 0.0, "O": 0.4, "Hf": 0.6, "Mg": 0.0, "Zr": 0.0}, "threshold_shift_V": 0.211, "largest_force_left_eV_per_angstrom": 0.077, "dopants": {"Mg": {"effective_coordination_number": 4.67, "oxygen_bond_angstrom": 2.048, "share_of_its_oxygens_on_Si": 0.5, "share_of_its_oxygens_on_Hf": 0.61}, "Zr": {"effective_coordination_number": 5.55, "oxygen_bond_angstrom": 2.096, "share_of_its_oxygens_on_Si": 0.55, "share_of_its_oxygens_on_Hf": 0.5}}, "Si_O_Si_bridges": 39, "oxygens_on_one_Si": 18, "O_O_bonds": 0}, "structure_from_the_learned_potentials": {"cell_angstrom": [10.5, 10.5, 29.0], "elements": "Si O O O O O O Si O Si O O Si O Si Si O O O O O O O Si O Si Si Si O Si O O Si O Si O O O Si Si O O O O O O Si Si O O O O O O Si Si O O O O O Si Si O O O O Si O Si O Si O Hf Hf O Hf Hf Hf O O Hf Hf O O Hf Hf O Hf O O O O O O O Hf O Hf Hf O O O Hf O O O O O O Hf O O Hf O O O Hf O O O Hf O O O Hf O Hf O O O O O O O Hf Hf O Hf Hf O O O O O Mg O O O Zr Mg O O Mg Zr Zr O O Mg O O O Zr O", "tags": "00010101010100010110011010101001110000010110100111100011001011001011111012222121222122121121212221111221221122111111122222211221112121211221211111111111111111111111", "positions_angstrom": [[4.192, 7.309, 6.438], [10.113, 2.678, 7.114], [5.676, 0.878, 5.316], [4.614, 5.033, 12.171], [7.445, 2.252, 6.821], [3.642, 8.931, 14.062], [2.158, 2.069, 6.592], [6.05, 9.523, 11.476], [2.629, 6.923, 6.21], [4.068, 10.415, 13.517], [1.363, 6.406, 8.538], [2.395, 5.729, 10.865], [7.486, 5.762, 8.772], [6.693, 7.176, 8.659], [5.198, 10.013, 6.135], [8.488, 0.228, 9.996], [8.448, 8.192, 6.571], [7.774, 5.446, 10.329], [8.957, 7.811, 11.214], [10.499, 6.681, 6.17], [5.989, 3.708, 5.448], [3.75, 3.467, 10.204], [0.948, 8.05, 10.483], [3.377, 1.341, 7.388], [0.399, 8.628, 12.925], [1.363, 6.176, 6.91], [0.062, 8.009, 14.418], [5.959, 2.256, 6.198], [6.629, 8.592, 12.66], [1.162, 3.162, 7.274], [6.44, 9.789, 7.156], [0.56, 2.598, 13.371], [1.128, 6.454, 10.143], [9.797, 10.259, 10.923], [8.837, 1.728, 7.418], [5.156, 6.067, 6.078], [8.263, 9.516, 8.974], [6.666, 4.734, 7.818], [5.213, 7.354, 9.276], [3.201, 5.302, 16.418], [4.788, 8.552, 5.532], [8.686, 3.582, 15.3], [4.771, 5.909, 9.802], [4.737, 2.256, 7.298], [7.135, 0.136, 10.917], [1.644, 3.34, 8.829], [6.424, 5.077, 6.224], [7.344, 2.658, 15.176], [2.815, 5.468, 14.858], [4.707, 0.599, 14.841], [1.954, 1.908, 11.226], [8.926, 6.031, 8.089], [8.643, 1.626, 9.026], [3.774, 10.405, 6.804], [2.005, 2.119, 12.838], [8.848, 6.173, 11.33], [4.245, 7.67, 8.035], [7.83, 5.786, 5.723], [5.326, 8.576, 10.348], [1.404, 4.589, 6.587], [2.498, 4.649, 17.782], [10.284, 8.746, 11.399], [8.938, 6.659, 6.578], [8.978, 0.225, 6.806], [0.15, 6.345, 14.579], [2.813, 1.052, 8.885], [10.342, 5.683, 10.836], [2.557, 2.416, 9.82], [2.97, 3.297, 13.395], [3.86, 5.001, 10.769], [0.711, 3.972, 15.984], [8.029, 9.513, 7.364], [9.714, 1.727, 18.27], [9.496, 1.551, 23.258], [4.248, 9.384, 22.157], [0.75, 7.945, 23.681], [5.997, 1.549, 23.258], [0.928, 2.474, 17.3], [9.496, 6.8, 23.256], [4.221, 9.575, 19.932], [2.498, 8.268, 21.864], [7.746, 9.387, 22.16], [2.498, 6.797, 23.254], [4.315, 6.704, 19.838], [0.744, 5.505, 23.623], [0.747, 4.134, 22.155], [9.468, 5.556, 19.47], [7.742, 5.507, 23.63], [2.573, 0.428, 19.554], [0.704, 9.951, 20.026], [7.748, 2.699, 23.684], [10.288, 6.561, 17.712], [5.998, 3.02, 21.868], [1.021, 8.62, 15.64], [7.748, 7.948, 23.684], [4.247, 7.946, 23.683], [7.746, 4.137, 22.158], [5.817, 7.307, 17.928], [7.553, 8.078, 17.424], [6.047, 0.086, 19.493], [7.725, 9.49, 20.099], [2.497, 3.017, 21.863], [4.245, 2.696, 23.682], [4.585, 7.925, 15.503], [7.742, 0.258, 23.632], [9.485, 0.298, 21.673], [7.542, 1.497, 19.639], [4.008, 4.181, 19.961], [0.75, 2.696, 23.682], [2.493, 0.293, 21.672], [2.558, 5.715, 19.621], [7.908, 6.839, 19.159], [6.73, 9.997, 17.714], [4.112, 3.169, 18.169], [5.533, 6.372, 14.502], [3.495, 6.819, 16.863], [9.395, 9.172, 18.025], [0.748, 9.384, 22.156], [9.496, 8.272, 21.869], [5.992, 0.297, 21.672], [0.744, 0.255, 23.625], [4.247, 4.135, 22.155], [2.494, 5.543, 21.671], [6.802, 2.254, 16.698], [6.009, 4.132, 18.369], [5.998, 6.797, 23.257], [5.991, 5.546, 21.671], [6.079, 5.843, 19.467], [2.042, 2.253, 19.061], [1.982, 7.548, 18.951], [4.248, 0.254, 23.628], [9.258, 4.26, 17.918], [5.998, 8.27, 21.869], [4.577, 1.418, 19.003], [9.485, 5.547, 21.671], [7.755, 2.975, 18.365], [9.323, 0.141, 19.496], [9.497, 3.021, 21.869], [2.497, 1.548, 23.255], [0.724, 8.426, 17.675], [4.247, 5.504, 23.627], [4.843, 10.45, 12.122], [7.856, 4.363, 20.038], [0.756, 4.769, 20.027], [6.221, 3.33, 14.259], [9.817, 1.772, 14.609], [9.024, 8.45, 14.632], [7.98, 6.531, 16.073], [3.965, 9.364, 16.81], [9.602, 5.313, 16.106], [1.323, 4.424, 14.136], [7.9, 1.203, 14.697], [0.7, 1.108, 15.864], [6.45, 0.194, 15.829], [2.67, 0.215, 15.919], [7.402, 7.347, 14.031], [1.847, 10.198, 17.812], [2.972, 1.992, 16.738], [3.991, 8.109, 18.474], [6.47, 8.662, 15.548], [2.567, 0.68, 13.49], [8.33, 5.956, 12.843], [4.643, 4.486, 14.046], [4.422, 4.233, 16.299]]}, "structure_after_r2SCAN": {"cell_angstrom": [10.5, 10.5, 29.0], "elements": "Si O O O O O O Si O Si O O Si O Si Si O O O O O O O Si O Si Si Si O Si O O Si O Si O O O Si Si O O O O O O Si Si O O O O O O Si Si O O O O O Si Si O O O O Si O Si O Si O Hf Hf O Hf Hf Hf O O Hf Hf O O Hf Hf O Hf O O O O O O O Hf O Hf Hf O O O Hf O O O O O O Hf O O Hf O O O Hf O O O Hf O O O Hf O Hf O O O O O O O Hf Hf O Hf Hf O O O O O Mg O O O Zr Mg O O Mg Zr Zr O O Mg O O O Zr O", "tags": "00010101010100010110011010101001110000010110100111100011001011001011111012222121222122121121212221111221221122111111122222211221112121211221211111111111111111111111", "positions_angstrom": [[4.192, 7.309, 6.438], [10.113, 2.678, 7.114], [5.676, 0.878, 5.316], [4.573, 5.08, 12.112], [7.445, 2.252, 6.821], [3.456, 8.961, 13.919], [2.158, 2.069, 6.592], [5.944, 9.596, 11.413], [2.629, 6.923, 6.21], [3.885, 10.448, 13.392], [1.363, 6.406, 8.538], [2.352, 5.721, 10.843], [7.486, 5.762, 8.772], [6.693, 7.176, 8.659], [5.198, 10.013, 6.135], [8.435, 0.248, 9.982], [8.448, 8.192, 6.571], [7.755, 5.417, 10.32], [8.879, 7.814, 11.151], [10.499, 6.681, 6.17], [5.989, 3.708, 5.448], [3.737, 3.456, 10.2], [0.883, 8.06, 10.465], [3.377, 1.341, 7.388], [0.265, 8.674, 12.887], [1.363, 6.176, 6.91], [-0.136, 8.056, 14.351], [5.959, 2.256, 6.198], [6.511, 8.668, 12.598], [1.162, 3.162, 7.274], [6.44, 9.789, 7.156], [0.368, 2.643, 13.209], [1.089, 6.463, 10.137], [9.724, 10.282, 10.926], [8.837, 1.728, 7.418], [5.156, 6.067, 6.078], [8.263, 9.516, 8.974], [6.666, 4.734, 7.818], [5.213, 7.354, 9.276], [2.906, 5.371, 16.268], [4.788, 8.552, 5.532], [8.457, 3.625, 15.113], [4.744, 5.904, 9.758], [4.737, 2.256, 7.298], [7.051, 0.186, 10.859], [1.644, 3.34, 8.829], [6.424, 5.077, 6.224], [7.124, 2.692, 15.02], [2.578, 5.543, 14.696], [4.504, 0.629, 14.72], [1.858, 1.904, 11.152], [8.926, 6.031, 8.089], [8.643, 1.626, 9.026], [3.774, 10.405, 6.804], [1.831, 2.157, 12.745], [8.795, 6.183, 11.321], [4.245, 7.67, 8.035], [7.83, 5.786, 5.723], [5.271, 8.608, 10.3], [1.404, 4.589, 6.587], [2.179, 4.716, 17.614], [10.196, 8.757, 11.351], [8.938, 6.659, 6.578], [8.978, 0.225, 6.806], [-0.033, 6.404, 14.502], [2.813, 1.052, 8.885], [10.31, 5.703, 10.871], [2.548, 2.412, 9.8], [2.78, 3.348, 13.287], [3.82, 5.006, 10.718], [0.455, 4.009, 15.807], [8.029, 9.513, 7.364], [9.406, 1.79, 18.095], [9.172, 1.652, 23.085], [3.925, 9.485, 21.984], [0.426, 8.046, 23.508], [5.674, 1.65, 23.085], [0.636, 2.498, 17.11], [9.172, 6.901, 23.084], [3.908, 9.648, 19.77], [2.174, 8.369, 21.691], [7.422, 9.488, 21.987], [2.174, 6.898, 23.081], [4.005, 6.766, 19.67], [0.42, 5.606, 23.45], [0.424, 4.235, 21.982], [9.162, 5.635, 19.295], [7.418, 5.608, 23.457], [2.274, 0.506, 19.386], [0.385, 10.018, 19.844], [7.425, 2.8, 23.511], [9.985, 6.65, 17.567], [5.674, 3.121, 21.696], [0.817, 8.693, 15.556], [7.425, 8.05, 23.512], [3.923, 8.047, 23.51], [7.422, 4.238, 21.985], [5.519, 7.368, 17.75], [7.284, 8.129, 17.286], [5.734, 0.155, 19.316], [7.407, 9.565, 19.934], [2.174, 3.118, 21.69], [3.922, 2.797, 23.51], [4.361, 7.966, 15.398], [7.419, 0.359, 23.46], [9.162, 0.399, 21.5], [7.228, 1.568, 19.471], [3.698, 4.261, 19.797], [0.426, 2.797, 23.509], [2.169, 0.394, 21.499], [2.243, 5.778, 19.449], [7.59, 6.906, 19.017], [6.453, 10.055, 17.564], [3.796, 3.229, 18.009], [5.32, 6.427, 14.413], [3.209, 6.876, 16.726], [9.092, 9.248, 17.873], [0.424, 9.485, 21.983], [9.172, 8.373, 21.696], [5.669, 0.398, 21.5], [0.42, 0.356, 23.452], [3.924, 4.236, 21.982], [2.17, 5.644, 21.498], [6.58, 2.299, 16.538], [5.704, 4.177, 18.218], [5.674, 6.898, 23.084], [5.668, 5.647, 21.498], [5.759, 5.901, 19.291], [1.753, 2.326, 18.876], [1.682, 7.623, 18.82], [3.924, 0.356, 23.455], [8.97, 4.331, 17.751], [5.675, 8.371, 21.696], [4.268, 1.481, 18.83], [9.161, 5.648, 21.499], [7.468, 3.047, 18.212], [8.996, 0.22, 19.323], [9.173, 3.122, 21.696], [2.174, 1.649, 23.082], [0.431, 8.518, 17.567], [3.923, 5.605, 23.454], [4.702, 10.509, 12.017], [7.556, 4.437, 19.869], [0.438, 4.844, 19.867], [5.98, 3.353, 14.13], [9.578, 1.805, 14.392], [8.825, 8.477, 14.574], [7.714, 6.551, 15.952], [3.693, 9.42, 16.674], [9.351, 5.357, 15.952], [1.096, 4.489, 13.969], [7.67, 1.242, 14.523], [0.425, 1.146, 15.677], [6.241, 0.243, 15.672], [2.41, 0.244, 15.758], [7.194, 7.369, 13.946], [1.555, 10.284, 17.654], [2.688, 2.033, 16.559], [3.686, 8.172, 18.327], [6.246, 8.708, 15.425], [2.375, 0.714, 13.4], [8.234, 5.99, 12.823], [4.433, 4.537, 13.959], [4.132, 4.296, 16.177]]}, "run_times": ["melt and quench of 2 cells with the learned potential PET-MAD, 64 runs (164 atoms): 2,145 to 4,724 s each on 4 vCPUs (AMD EPYC, Intel Xeon).", "r²SCAN relaxation, 127 runs (164 atoms): 98 to 1,416 s each on 16 vCPUs (AMD EPYC, Intel Xeon).", "HSE06 single point, 4 runs (164 atoms): 370 to 740 s each on 16 vCPUs (AMD EPYC, Intel Xeon)."]}